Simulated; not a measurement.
{"formula": "BaUSi2O8", "space_group": "Cmcm", "property": "elastic stiffness", "method": {"name": "r²SCAN, from the stresses under small strains with the atoms relaxed, at 0 K", "program": "dft", "known_error": "In our tests of r²SCAN on semiconductors and insulators without moments, the bulk modulus was typically 6% from the measured one (167 crystals), and the shear modulus 4%, mostly too high (57)."}, "notes": ["The values leave out spin–orbit coupling.", "The remaining notes are on the crystal's structure and ground state.", "Where empty 5f levels set the gap, that in r²SCAN can be far narrower than a hybrid functional's, and we haven't tested it against measurement.", "With spin–orbit coupling a gap in r²SCAN is usually too narrow, so it needn't be nearer the real one than the gap without."], "caution": "Some of these results are doubtful; see the notes after them.", "structure": {"cell": {"a": 5.693, "b": 16.42, "c": 7.656}, "sites": [["Ba", "4c", 0, 0.2901, 0.25], ["U", "4c", 0, 0.6216, 0.25], ["Si", "8f", 0, 0.0957, 0.5409], ["O", "4a", 0, 0, 0], ["O", "4c", 0, 0.5115, 0.25], ["O", "4c", 0, 0.733, 0.25], ["O", "4c", 0, 0.8935, 0.25], ["O", "16h", 0.2307, 0.1405, 0.0365]], "relaxed_in": "r²SCAN", "starting_structure": "a calculated one from the Materials Project"}, "values": {"bulk_modulus_GPa": null, "shear_modulus_GPa": null, "young_modulus_GPa": null, "poisson_ratio": null, "elastically_stable": null, "elastic_constants_GPa": null, "density_g_per_cm3": 5.19}, "ground_state": {"method": "r²SCAN", "program": "dft", "energy_above_hull_meV_per_atom": 6, "magnetic_order": "none"}, "notes_on_the_results": {"notes": ["A strain of about 1% moves atoms by up to 0.25 Å, too far for the stresses to be taken as linear in it, so there are no reliable elastic constants. The crystal is very soft along that motion, or unstable. Atoms of the site O4, counting that element's sites in the structure's order, move furthest, one of them roughly along a, under the strain ε₃ = −1%, ε₆ = +1.5% (x along a and y in the plane of a and b).", "A linear fit to the stresses all the same gives, in GPa, C₁₁ = 166, C₁₂ = 39.3, C₁₃ = 93.6, C₂₂ = 97.5, C₂₃ = 30.9, C₃₃ = 197, C₄₄ = 13.4, C₅₅ = 38.8, C₆₆ = −10.9 (atoms relaxed under strains of about 1%, x along a and y in the plane of a and b). By those the crystal would be mechanically unstable, but such a fit can't show that it is. These numbers may be far off, and don't count as results."]}, "run_times": {"this_property": ["r²SCAN relaxation in a fixed cell for the elastic constants, 6 runs (24 atoms, 48 k-points): from 69 s (5 steps) to 2.2 min (9 steps) on 4 vCPUs, summing to 9.5 min."]}}